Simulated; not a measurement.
{"material": "amorphous Al₃₇Si₃₆B₂₇ oxide", "family": "silicate glasses and oxynitrides", "design": {"base": "Si", "second": "B", "second_percent": 27, "third": "Al", "third_percent": 37, "fourth": null, "fourth_percent": 0, "nitrogen": 0}, "nominal_atomic_percent": {"Al": 13.81, "B": 10.07, "O": 62.69, "Si": 13.43}, "method": "One cell of this glass, which learned potentials quenched from the melt and DFT then relaxed. One cell's values scatter about the glass's. Springs kept the hot anions from pairing. So fast a quench leaves more disorder than a real glass has, and the composition may really crystallise or unmix. VASP then calculated the cells in r²SCAN+rVV10 at one k-point, without spin. A cell counts as relaxed if no force is over 0.15 eV/Å. A learned potential proposes how the ions follow a strain or a field, and directions in which it slides are pinned. That can leave one cell's modulus a fifth too high. The moduli are Voigt's averages, an upper bound. Neighbours are counted within 1.32 times the cation's usual distance to its three nearest anions, and their means are over the cations. The mean bond length averages each kind of bond's median. The formation energy is from the elements' crystals and molecules, whose runs had their own cutoff and k-meshes, with no correction. The electrons' responses are plain r²SCAN's. The spectrum is of independent electrons on a finer mesh, with the empty bands raised by HSE06's shift. Tauc's line is fitted where α is 30,000 to 200,000 per cm, and no gap is given where it ends well below the cells' lowest transitions. The index is at 633 nm, from ε∞ in a finite field, with that spectrum's dispersion.", "check_against_measurements": {"summary": "Against measurements on dense films and bulk glasses of oxides and oxynitrides, this method's mean error, and its root-mean-square error in a change, were: density 1% low and 5% (45 cases); Young's modulus 18% low and 21% (29 cases); index 1% high and 3% (34 cases); dielectric constant κ 3% low and 37% (76 cases); Tauc gap 13% low and 23% (31 cases, and 1 with no value). Over amorphous materials of all sorts, they were 1% high and 2% for 50 bond lengths, and 1% high and 13% for 53 coordination numbers. No formation energy or thermal conductivity was compared.", "properties": {"density": {"bar": "met", "least_change_taken_as_resolved": "12%"}, "Young's modulus": {"bar": "missed, with an error in a change of 21% (23% among films), against a bar of 11% and 64% for predicting no change", "least_change_taken_as_resolved": "26%"}, "refractive index": {"bar": "missed, with an error in a change of 4.1% among films, against a bar of 3.5% and 19% for predicting no change", "least_change_taken_as_resolved": "7%"}, "dielectric constant κ": {"bar": "missed, with an error in a change of 37% (45% among films), against a bar of 15% and 90% for predicting no change", "least_change_taken_as_resolved": "57%"}, "Tauc gap": {"bar": "missed, with an error in a change of 23%, against a bar of 9% and 39% for predicting no change", "least_change_taken_as_resolved": "26%"}, "mean bond length": {"bar": "missed, with an error in a change of 2.7% among films, against a bar of 2% and 22% for predicting no change", "least_change_taken_as_resolved": "4%"}, "mean coordination number": {"bar": "missed, with an error in a change of 13% (15% among films), against a bar of 10% and 69% for predicting no change", "least_change_taken_as_resolved": "17%"}}}, "atoms_in_the_cell": {"Al": 14, "B": 10, "O": 64, "Si": 14}, "density_g_per_cm3": 2.331, "youngs_modulus_gpa": 64.809, "mean_coordination": 3.895, "mean_bond_length_angstrom": 1.638, "formation_energy_ev_per_atom": -2.908, "bulk_modulus_gpa": 42.578, "shear_modulus_gpa": 26.0, "failures": [], "structure_from_the_learned_potential": {"cubic_cell_side_angstrom": 11.075, "positions_angstrom": {"Al": [[5.61, 3.939, 7.318], [1.57, 3.768, 10.317], [8.284, 8.676, 4.898], [11.04, 2.3, 8.576], [0.084, 2.409, 5.862], [9.948, 5.172, 9.866], [0.41, 8.27, 10.507], [9.129, 4.646, 1.972], [9.676, 7.433, 0.876], [7.171, 1.968, 3.933], [7.708, 9.684, 0.229], [1.175, 1.177, 0.156], [2.783, 2.277, 7.99], [8.254, 3.239, 10.254]], "B": [[0.467, 0.774, 3.72], [4.023, 9.043, 5.844], [6.719, 7.424, 0.224], [0.096, 2.627, 1.941], [2.086, 5.126, 7.961], [7.78, 10.463, 2.902], [8.696, 4.374, 4.93], [0.547, 10.245, 8.602], [5.035, 9.59, 10.624], [9.303, 0.162, 4.738]], "O": [[1.534, 2.033, 9.671], [5.874, 7.047, 1.274], [10.347, 6.756, 10.394], [3.32, 1.154, 5.161], [10.665, 8.798, 0.861], [3.769, 0.92, 8.415], [2.99, 5.254, 4.708], [6.786, 2.691, 10.865], [4.563, 7.792, 5.726], [4.298, 6.677, 10.077], [8.638, 4.408, 8.824], [7.512, 5.173, 2.172], [4.203, 9.638, 9.559], [5.996, 1.336, 5.075], [5.475, 4.679, 8.825], [0.099, 4.051, 9.316], [1.443, 5.09, 6.754], [5.257, 4.35, 1.229], [0.554, 1.445, 2.575], [4.729, 3.397, 4.347], [7.755, 10.717, 1.61], [9.154, 4.396, 0.177], [2.154, 6.297, 8.616], [6.604, 2.322, 2.378], [4.065, 9.736, 7.005], [8.032, 7.967, 0.666], [7.213, 7.618, 5.778], [5.854, 7.088, 7.956], [2.611, 3.981, 8.565], [10.763, 0.334, 8.576], [0.901, 2.864, 0.824], [2.479, 0.191, 0.537], [6.224, 8.849, 10.637], [7.414, 9.393, 3.577], [5.251, 5.829, 3.424], [9.193, 10.167, 5.471], [10.117, 6.238, 2.106], [4.304, 2.848, 6.791], [8.769, 4.895, 6.204], [4.474, 1.9, 0.852], [5.437, 5.371, 6.001], [6.882, 6.462, 10.268], [1.85, 10.311, 8.248], [1.195, 2.085, 7.164], [9.38, 1.988, 9.627], [10.093, 3.236, 2.35], [0.792, 3.555, 4.791], [9.873, 2.732, 7.099], [8.455, 10.529, 9.999], [4.926, 10.374, 0.652], [10.722, 0.407, 0.097], [9.618, 7.765, 4.283], [9.315, 5.085, 3.954], [2.252, 5.174, 11.009], [3.778, 0.234, 2.795], [8.368, 0.542, 3.741], [2.046, 7.827, 10.711], [7.113, 3.086, 7.241], [3.455, 9.555, 4.717], [10.504, 1.053, 4.738], [0.619, 6.144, 4.379], [11.041, 9.168, 9.097], [8.157, 3.187, 4.666], [1.377, 10.94, 4.093]], "Si": [[4.556, 4.985, 4.562], [9.721, 0.386, 9.94], [5.992, 5.6, 1.974], [4.622, 2.093, 5.333], [8.559, 3.736, 7.324], [10.242, 6.436, 3.759], [5.613, 6.197, 9.303], [3.474, 10.433, 8.348], [1.457, 4.988, 5.146], [5.81, 2.817, 1.073], [3.902, 0.428, 1.188], [2.704, 6.486, 10.181], [5.852, 7.062, 6.368], [3.011, 10.983, 4.154]]}}, "structure_relaxed_by_dft": {"cubic_cell_side_angstrom": 11.067, "positions_angstrom": {"Al": [[5.594, 3.924, 7.327], [1.568, 3.762, 10.312], [8.272, 8.676, 4.893], [11.033, 2.302, 8.567], [0.087, 2.407, 5.862], [9.937, 5.171, 9.863], [0.412, 8.265, 10.5], [9.125, 4.647, 1.979], [9.675, 7.433, 0.879], [7.169, 1.968, 3.923], [7.703, 9.674, 0.22], [1.168, 1.173, 0.157], [2.783, 2.268, 7.99], [8.239, 3.243, 10.248]], "B": [[0.47, 0.768, 3.719], [4.017, 9.028, 5.846], [6.719, 7.418, 0.231], [0.1, 2.627, 1.943], [2.086, 5.118, 7.957], [7.773, 10.467, 2.886], [8.675, 4.383, 4.924], [0.56, 10.249, 8.584], [5.029, 9.585, 10.607], [9.292, 0.168, 4.732]], "O": [[1.524, 2.027, 9.665], [5.872, 7.045, 1.282], [10.343, 6.758, 10.383], [3.319, 1.141, 5.15], [10.664, 8.799, 0.861], [3.786, 0.928, 8.434], [2.99, 5.246, 4.725], [6.766, 2.694, 10.846], [4.546, 7.767, 5.754], [4.307, 6.679, 10.079], [8.629, 4.407, 8.821], [7.505, 5.163, 2.175], [4.186, 9.616, 9.551], [6.0, 1.323, 5.067], [5.468, 4.66, 8.839], [0.1, 4.051, 9.31], [1.425, 5.084, 6.759], [5.245, 4.355, 1.228], [0.554, 1.438, 2.57], [4.724, 3.385, 4.341], [7.748, 10.72, 1.59], [9.143, 4.397, 0.181], [2.171, 6.296, 8.609], [6.584, 2.31, 2.371], [4.075, 9.746, 6.994], [8.032, 7.965, 0.674], [7.202, 7.607, 5.758], [5.872, 7.064, 7.957], [2.613, 3.97, 8.56], [10.75, 0.344, 8.563], [0.91, 2.864, 0.824], [2.47, 0.182, 0.53], [6.218, 8.836, 10.628], [7.407, 9.4, 3.57], [5.254, 5.82, 3.434], [9.171, 10.168, 5.468], [10.121, 6.234, 2.099], [4.293, 2.838, 6.784], [8.75, 4.9, 6.205], [4.453, 1.909, 0.849], [5.433, 5.352, 6.008], [6.89, 6.447, 10.272], [1.856, 10.333, 8.211], [1.199, 2.086, 7.161], [9.358, 1.993, 9.614], [10.088, 3.242, 2.346], [0.791, 3.549, 4.786], [9.865, 2.738, 7.093], [8.452, 10.502, 9.975], [4.932, 10.384, 0.635], [10.699, 0.42, 0.094], [9.601, 7.774, 4.257], [9.304, 5.092, 3.951], [2.256, 5.17, 10.998], [3.778, 0.227, 2.788], [8.374, 0.557, 3.723], [2.047, 7.826, 10.71], [7.099, 3.077, 7.24], [3.458, 9.533, 4.712], [10.505, 1.052, 4.745], [0.613, 6.143, 4.388], [11.06, 9.167, 9.09], [8.138, 3.193, 4.658], [1.376, 10.92, 4.08]], "Si": [[4.552, 4.973, 4.567], [9.702, 0.391, 9.922], [5.987, 5.597, 1.984], [4.622, 2.08, 5.329], [8.546, 3.732, 7.32], [10.237, 6.441, 3.754], [5.619, 6.182, 9.305], [3.481, 10.431, 8.338], [1.455, 4.985, 5.149], [5.795, 2.818, 1.069], [3.894, 0.43, 1.183], [2.712, 6.487, 10.179], [5.851, 7.043, 6.365], [3.011, 10.959, 4.145]]}}, "run_times": ["melt and quench on the learned potential PET-MAD-S 1.6 (with VASP's single points, to correct its pressure), 6 runs (99 to 102 atoms): 6,332 to 9,479 s each on 4 vCPUs (AMD EPYC).", "r²SCAN+rVV10 relaxation in VASP, 6 runs (99 to 102 atoms): 308 to 1,344 s each on 16 vCPUs (AMD EPYC, Intel Xeon).", "r²SCAN response to a field in VASP, 4 runs (99 to 102 atoms): 537 to 1,494 s each on 16 vCPUs (AMD EPYC, Intel Xeon).", "r²SCAN response to a field in VASP (again, by damped steps, as the Born charges had missed their sum rule), 3 runs (99 to 102 atoms): 975 to 3,214 s each on 16 vCPUs (AMD EPYC, Intel Xeon).", "r²SCAN+rVV10 force constants in VASP, 4 runs (99 to 102 atoms): 506 to 824 s each on 16 vCPUs (AMD EPYC, Intel Xeon).", "r²SCAN+rVV10 elastic constants in VASP, 6 runs (99 to 102 atoms): 534 to 1,084 s each on 16 vCPUs (AMD EPYC, Intel Xeon).", "HSE06 levels in VASP, 4 runs (99 to 102 atoms): 135 to 208 s each on 16 vCPUs (AMD EPYC).", "r²SCAN optical spectrum in VASP, 4 runs (99 to 102 atoms): 351 to 759 s each on 16 vCPUs (AMD EPYC)."]}